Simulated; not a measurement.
{"formula": "CaPd2Al10", "space_group": "Cmcm", "property": "relaxed structure and formation energy", "method": {"name": "r²SCAN", "program": "dft", "known_error": "On alloys and other crystals with few anions or none in our tests, it missed measured formation enthalpies by 0.05 eV per atom and volumes by 1.5% on average. Its competing phases and elements may have used any of our builds. Put on one zero, their energies agreed within 0.13 meV per atom in nine of ten, but about one magnetic run in fifty ended in another state."}, "notes": ["A learned potential took the relaxation's first steps, and DFT finished it. No distortion of lower symmetry was looked for, except any that an order of spins or orbitals brings, so the crystal may be unstable against one.", "The hull is built from a list of measured and predicted phases of these elements, in the same method. Most of those were relaxed by a learned potential and then loosely by DFT, which in a few left the potential's cell as it was.", "In our tests the cohesive energies of 22 transition metals missed by 0.4 eV per atom on average, and a compound carries its elements' errors in proportion.", "The states at the Fermi level are averaged over about 0.1 eV.", "A label such as Al1 counts that element's sites, in the structure's order.", "The formation energy is relative to fcc Ca, fcc Pd (ferromagnetic in r²SCAN, unlike the real metal; the moments lower that metal by about 10 meV per Pd atom) and fcc Al.", "Our list of phases has no other structure of this formula, so none was compared."], "structure": {"cell": {"a": 9.091, "b": 10.305, "c": 9.251}, "sites": [["Ca", "4c", 0, 0.1235, 0.25], ["Pd", "8d", 0.25, 0.25, 0], ["Al", "8e", 0.2204, 0, 0], ["Al", "8f", 0, 0.1597, 0.6038], ["Al", "8f", 0, 0.3856, 0.0629], ["Al", "8g", 0.1439, 0.6212, 0.25], ["Al", "8g", 0.2341, 0.3696, 0.25]], "relaxed_in": "r²SCAN", "before_relaxation": {"source": "a calculated one from the Alexandria database", "space_group": "Cmcm", "cell": {"a": 9.135, "b": 10.332, "c": 9.422}, "sites": [["Ca", "4c", 0, 0.1245, 0.25], ["Pd", "8d", 0.25, 0.25, 0], ["Al", "8e", 0.2195, 0, 0], ["Al", "8f", 0, 0.1575, 0.6044], ["Al", "8f", 0, 0.3847, 0.0602], ["Al", "8g", 0.1447, 0.6216, 0.25], ["Al", "8g", 0.2308, 0.3696, 0.25]]}}, "values": {"formation_energy_eV_per_atom": -0.396, "energy_above_hull_meV_per_atom": 36, "cohesive_energy_eV_per_atom": 3.95, "band_gap_eV": 0.0, "states_at_fermi_level_per_eV_per_atom": 0.34, "unenhanced_sommerfeld_coefficient_mJ_per_K2_per_mol_of_atoms": 0.79, "density_g_per_cm3": 4.01, "volume_Å3_per_atom": 16.67, "magnetic_order": "none", "dimensions_of_bonding": 3, "is_polar": false, "nearest_neighbours_Å": {"Pd–Al": 2.59, "Al–Al": 2.62, "Ca–Al": 3.21}, "neighbours": {"Ca": "16 Al at 3.21 to 3.56 Å and 4 Pd at 3.49 Å", "Pd": "10 Al at 2.59 to 2.84 Å and 2 Ca at 3.49 Å [icosahedron]", "Al1": "2 Pd at 2.59 Å, 8 Al at 2.71 to 2.90 Å and 2 Ca at 3.31 Å [distorted icosahedron]", "Al2 and Al5": "2 Pd at 2.62 to 2.64 Å, 8 Al at 2.71 to 2.94 Å and 2 Ca at 3.22 to 3.56 Å [distorted icosahedron]", "Al3": "10 Al at 2.63 to 3.26 Å, 2 Pd at 2.73 Å and 1 Ca at 3.21 Å", "Al4": "11 Al at 2.62 to 3.26 Å, 2 Pd at 2.84 Å and 1 Ca at 3.24 Å"}, "lowest_mixture_of_other_formulas": [{"formula": "Ca2Pd3Al9", "space_group": "Cmcm", "share_of_atoms": 0.538, "formation_energy_eV_per_atom": -0.659, "structure_is_by_analogy": true}, {"formula": "Al", "share_of_atoms": 0.322}, {"formula": "Pd8Al21", "space_group": "I4_1/a", "share_of_atoms": 0.139, "formation_energy_eV_per_atom": -0.556, "structure_is_from": "the Materials Project"}], "energy_above_that_mixture_meV_per_atom": 36}, "notes_on_the_results": {"notes": ["No moments survive from a start with parallel spins."]}, "run_times": {"relaxation_and_ground_state": ["The learned potential PET-MAD, first guess at the structure, which DFT may not use (26 atoms): 15 s on 4 vCPUs (AMD EPYC).", "r²SCAN single point, 2 runs (26 atoms): 12 s (72 k-points, light settings) and 30 s (32 k-points, spin-polarised) on 4 vCPUs (AMD EPYC).", "r²SCAN single point, 2 runs (26 atoms): 11 s (72 k-points, spin-polarised, light settings) and 14 s (240 k-points) on 16 vCPUs (AMD EPYC).", "r²SCAN relaxation, 2 runs (26 atoms): 16 s (96 k-points, 6 steps) and 26 s (240 k-points, 5 steps) on 16 vCPUs (AMD EPYC).", "r²SCAN single point with band energies (26 atoms, 108 k-points, bands at 109 k-points): 25 s on 16 vCPUs (AMD EPYC).", "Together these used 28 vCPU-minutes."]}}